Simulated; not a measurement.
{"series": "Wet etching by NH₃, with 3 further water molecules: Si(OH)₃ bound to N", "what_changes": "the group that leaves", "about": "These values are gathered from the members' own records, and the series may have further members that aren't given here. A pair of members is compared in the methods that have both. The methods disagree on it if two put it in opposite orders, each by more than any stated margin, and it's otherwise too close to tell if one is within that margin. Signs are counted likewise. A percentage is null where the mean size is within the margin. Agreement between methods doesn't show that they're right.", "quantities": [{"quantity": "the free-energy barrier at 25 °C, in kJ/mol, as the largest rise from the separate reactants, their complex or an intermediate", "methods_and_checks": ["Each cluster is a free molecule, whose name gives the bond that breaks after a dash, or as atoms 1 and 2 of its SMILES, and one step's rate isn't a film's etch rate. The functionals' values are def2-TZVPD single points by PySCF 2.15.1, in SMD water unless another continuum is named, on B3LYP-D4's structures, which a learned potential proposed, and with B3LYP-D4's vibrations. Any CCSD(T) is Psi4 1.11's DLPNO, with MP2's correction to the basis limit and ωB97M-V's solvation. The separate reactants are the cluster alone, and the etchant with its waters, each at 1 mol/L but for water, which is pure. Every method's barrier is along the path whose top is the lowest found by ωB97M-V, though it may start from a minimum beside that path, and every method's highest free energy is on that same path, which needn't be the lowest by the other methods. These calculations missed their check against measurements. ωB97M-V's barriers are 13 kJ/mol (17%) off on average for molecules in water, and order 49 of 53 clearly different pairs rightly, but its differences are about as far off as the measured ones are large. Against films' etch rates it's 27 kJ/mol (30%) off for Si, Ge and their compounds, and 44 (54%) too low for metals' oxides. It orders only 24 of 35 clear pairs of films rightly, and wrongly makes nitride faster than silica in dilute HF, and Ge slower than Si in H₂O₂."], "members": [{"member": "Si(OH)₃–NH₂", "note": "Associative.", "ωB97M-V": 50.8, "PBE0-D3(BJ)": 50.4, "r²SCAN-D4": 42.2, "LC-ωPBE-D3(BJ)": 53.6, "CCSD(T)": 55.5, "ωB97M-V in C-PCM": 59.2}, {"member": "Si(OH)₃–NHSiH₃", "note": "Associative.", "ωB97M-V": 80.8, "PBE0-D3(BJ)": 89.7, "r²SCAN-D4": 82.4, "LC-ωPBE-D3(BJ)": 85.3, "CCSD(T)": 90.2, "ωB97M-V in C-PCM": 86.3}, {"member": "Si(OH)₃–N(SiH₃)₂", "note": "Associative.", "ωB97M-V": 112.0, "PBE0-D3(BJ)": 113.2, "r²SCAN-D4": 107.4, "LC-ωPBE-D3(BJ)": 116.1, "ωB97M-V in C-PCM": 113.8}], "agreement": {"margin": 4.0, "all methods": {"on_each_member's_sign": {"agree": 3, "disagree": 0}, "on_each_pair's_order": {"agree": 3, "disagree": 0}}, "PBE0-D3(BJ) against ωB97M-V": {"on_each_member's_sign": {"agree": 3, "disagree": 0}, "on_each_pair's_order": {"agree": 3, "disagree": 0}, "mean_difference": 3.23, "mean_absolute_difference_as_percent_of_the_mean_size": 4.3, "mean_absolute_difference_in_changes_between_members_as_percent_of_their_mean_size": 15.2}, "r²SCAN-D4 against ωB97M-V": {"on_each_member's_sign": {"agree": 3, "disagree": 0}, "on_each_pair's_order": {"agree": 3, "disagree": 0}, "mean_difference": -3.87, "mean_absolute_difference_as_percent_of_the_mean_size": 6.1, "mean_absolute_difference_in_changes_between_members_as_percent_of_their_mean_size": 16.7}, "LC-ωPBE-D3(BJ) against ωB97M-V": {"on_each_member's_sign": {"agree": 3, "disagree": 0}, "on_each_pair's_order": {"agree": 3, "disagree": 0}, "mean_difference": 3.8, "mean_absolute_difference_as_percent_of_the_mean_size": 4.7, "mean_absolute_difference_in_changes_between_members_as_percent_of_their_mean_size": 2.8}, "ωB97M-V in C-PCM against ωB97M-V": {"on_each_member's_sign": {"agree": 3, "disagree": 0}, "on_each_pair's_order": {"agree": 3, "disagree": 0}, "mean_difference": 5.23, "mean_absolute_difference_as_percent_of_the_mean_size": 6.4, "mean_absolute_difference_in_changes_between_members_as_percent_of_their_mean_size": 10.8}, "CCSD(T) against ωB97M-V": {"on_each_member's_sign": {"agree": 2, "disagree": 0}, "on_each_pair's_order": {"agree": 1, "disagree": 0}, "mean_difference": 7.05, "mean_absolute_difference_as_percent_of_the_mean_size": 10.7, "mean_absolute_difference_in_changes_between_members_as_percent_of_their_mean_size": 15.7}}}, {"quantity": "the path's highest free energy above the separate reactants at 25 °C, in kJ/mol", "methods_and_checks": ["Each cluster is a free molecule, whose name gives the bond that breaks after a dash, or as atoms 1 and 2 of its SMILES, and one step's rate isn't a film's etch rate. The functionals' values are def2-TZVPD single points by PySCF 2.15.1, in SMD water unless another continuum is named, on B3LYP-D4's structures, which a learned potential proposed, and with B3LYP-D4's vibrations. Any CCSD(T) is Psi4 1.11's DLPNO, with MP2's correction to the basis limit and ωB97M-V's solvation. The separate reactants are the cluster alone, and the etchant with its waters, each at 1 mol/L but for water, which is pure. Every method's barrier is along the path whose top is the lowest found by ωB97M-V, though it may start from a minimum beside that path, and every method's highest free energy is on that same path, which needn't be the lowest by the other methods. These calculations missed their check against measurements. ωB97M-V's barriers are 13 kJ/mol (17%) off on average for molecules in water, and order 49 of 53 clearly different pairs rightly, but its differences are about as far off as the measured ones are large. Against films' etch rates it's 27 kJ/mol (30%) off for Si, Ge and their compounds, and 44 (54%) too low for metals' oxides. It orders only 24 of 35 clear pairs of films rightly, and wrongly makes nitride faster than silica in dilute HF, and Ge slower than Si in H₂O₂."], "members": [{"member": "Si(OH)₃–NH₂", "ωB97M-V": 50.8, "PBE0-D3(BJ)": 50.4, "r²SCAN-D4": 42.2, "LC-ωPBE-D3(BJ)": 53.6, "CCSD(T)": 55.5, "ωB97M-V in C-PCM": 59.2}, {"member": "Si(OH)₃–NHSiH₃", "ωB97M-V": 80.8, "PBE0-D3(BJ)": 89.7, "r²SCAN-D4": 82.4, "LC-ωPBE-D3(BJ)": 85.3, "CCSD(T)": 90.2, "ωB97M-V in C-PCM": 86.3}, {"member": "Si(OH)₃–N(SiH₃)₂", "ωB97M-V": 112.0, "PBE0-D3(BJ)": 113.2, "r²SCAN-D4": 107.4, "LC-ωPBE-D3(BJ)": 116.1, "ωB97M-V in C-PCM": 113.8}], "agreement": {"margin": 4.0, "all methods": {"on_each_member's_sign": {"agree": 3, "disagree": 0}, "on_each_pair's_order": {"agree": 3, "disagree": 0}}, "PBE0-D3(BJ) against ωB97M-V": {"on_each_member's_sign": {"agree": 3, "disagree": 0}, "on_each_pair's_order": {"agree": 3, "disagree": 0}, "mean_difference": 3.23, "mean_absolute_difference_as_percent_of_the_mean_size": 4.3, "mean_absolute_difference_in_changes_between_members_as_percent_of_their_mean_size": 15.2}, "r²SCAN-D4 against ωB97M-V": {"on_each_member's_sign": {"agree": 3, "disagree": 0}, "on_each_pair's_order": {"agree": 3, "disagree": 0}, "mean_difference": -3.87, "mean_absolute_difference_as_percent_of_the_mean_size": 6.1, "mean_absolute_difference_in_changes_between_members_as_percent_of_their_mean_size": 16.7}, "LC-ωPBE-D3(BJ) against ωB97M-V": {"on_each_member's_sign": {"agree": 3, "disagree": 0}, "on_each_pair's_order": {"agree": 3, "disagree": 0}, "mean_difference": 3.8, "mean_absolute_difference_as_percent_of_the_mean_size": 4.7, "mean_absolute_difference_in_changes_between_members_as_percent_of_their_mean_size": 2.8}, "ωB97M-V in C-PCM against ωB97M-V": {"on_each_member's_sign": {"agree": 3, "disagree": 0}, "on_each_pair's_order": {"agree": 3, "disagree": 0}, "mean_difference": 5.23, "mean_absolute_difference_as_percent_of_the_mean_size": 6.4, "mean_absolute_difference_in_changes_between_members_as_percent_of_their_mean_size": 10.8}, "CCSD(T) against ωB97M-V": {"on_each_member's_sign": {"agree": 2, "disagree": 0}, "on_each_pair's_order": {"agree": 1, "disagree": 0}, "mean_difference": 7.05, "mean_absolute_difference_as_percent_of_the_mean_size": 10.7, "mean_absolute_difference_in_changes_between_members_as_percent_of_their_mean_size": 15.7}}}, {"quantity": "the free energy of the whole reaction with the neutral reagent, between separate molecules with no explicit water at 25 °C, in kJ/mol", "methods_and_checks": ["Each cluster is a free molecule, whose name gives the bond that breaks after a dash, or as atoms 1 and 2 of its SMILES, and one step's rate isn't a film's etch rate. The functionals' values are def2-TZVPD single points by PySCF 2.15.1, in SMD water unless another continuum is named, on B3LYP-D4's structures, which a learned potential proposed, and with B3LYP-D4's vibrations. Any CCSD(T) is Psi4 1.11's DLPNO, with MP2's correction to the basis limit and ωB97M-V's solvation. The separate reactants are the cluster alone, and the etchant with its waters, each at 1 mol/L but for water, which is pure.", "Against eight measured equilibria, ωB97M-V's net reactions are 28 kJ/mol (109%) too favourable for the four in which HF replaces a borate's OH, and 6 (47%) off on average for the rest."], "members": [{"member": "Si(OH)₃–NHSiH₃", "ωB97M-V": 6.9, "PBE0-D3(BJ)": 7.0, "r²SCAN-D4": 6.8, "LC-ωPBE-D3(BJ)": 7.6, "CCSD(T)": 8.5, "ωB97M-V in C-PCM": 8.5}, {"member": "Si(OH)₃–N(SiH₃)₂", "ωB97M-V": 4.7, "PBE0-D3(BJ)": 5.0, "r²SCAN-D4": 4.2, "LC-ωPBE-D3(BJ)": 6.9, "CCSD(T)": 5.5, "ωB97M-V in C-PCM": 8.0}], "agreement": {"margin": 4.0, "all methods": {"on_each_member's_sign": {"agree": 2, "disagree": 0}, "on_each_pair's_order": {"agree": 0, "disagree": 0, "too_close_to_tell": 1}}, "PBE0-D3(BJ) against ωB97M-V": {"on_each_member's_sign": {"agree": 2, "disagree": 0}, "on_each_pair's_order": {"agree": 0, "disagree": 0, "too_close_to_tell": 1}, "mean_difference": 0.2, "mean_absolute_difference_as_percent_of_the_mean_size": 3.4, "mean_absolute_difference_in_changes_between_members_as_percent_of_their_mean_size": null}, "r²SCAN-D4 against ωB97M-V": {"on_each_member's_sign": {"agree": 2, "disagree": 0}, "on_each_pair's_order": {"agree": 0, "disagree": 0, "too_close_to_tell": 1}, "mean_difference": -0.3, "mean_absolute_difference_as_percent_of_the_mean_size": 5.2, "mean_absolute_difference_in_changes_between_members_as_percent_of_their_mean_size": null}, "LC-ωPBE-D3(BJ) against ωB97M-V": {"on_each_member's_sign": {"agree": 2, "disagree": 0}, "on_each_pair's_order": {"agree": 0, "disagree": 0, "too_close_to_tell": 1}, "mean_difference": 1.45, "mean_absolute_difference_as_percent_of_the_mean_size": 25.0, "mean_absolute_difference_in_changes_between_members_as_percent_of_their_mean_size": null}, "CCSD(T) against ωB97M-V": {"on_each_member's_sign": {"agree": 2, "disagree": 0}, "on_each_pair's_order": {"agree": 0, "disagree": 0, "too_close_to_tell": 1}, "mean_difference": 1.2, "mean_absolute_difference_as_percent_of_the_mean_size": 20.7, "mean_absolute_difference_in_changes_between_members_as_percent_of_their_mean_size": null}, "ωB97M-V in C-PCM against ωB97M-V": {"on_each_member's_sign": {"agree": 2, "disagree": 0}, "on_each_pair's_order": {"agree": 0, "disagree": 0, "too_close_to_tell": 1}, "mean_difference": 2.45, "mean_absolute_difference_as_percent_of_the_mean_size": 42.2, "mean_absolute_difference_in_changes_between_members_as_percent_of_their_mean_size": null}}}]}